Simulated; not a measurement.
{"series": "HBr splitting across the bonds of amorphous Si₂N₂O", "what_changes": "the bond", "about": "These values are gathered from the members' own records, and the series may have further members that aren't given here. A pair of members is compared in the methods that have both. The methods disagree on it if two put it in opposite orders, each by more than any stated margin, and it's otherwise too close to tell if one is within that margin. Signs are counted likewise. A percentage is null where the mean size is within the margin. Agreement between methods doesn't show that they're right.", "quantities": [{"quantity": "the lowest top over the free gas, in eV", "methods_and_checks": ["Plane-wave PAW DFT in VASP 6.6.1, at Γ, in periodic amorphous cells with no surface, which a learned potential quenched or annealed and DFT relaxed. The learned potential PET-MAD searched the bonds, and r²SCAN+rVV10 repeated a few. The other methods are single points at its structures. A molecule H–Y splits across a bond M–X, to give M–Y and X–H. It reacts, with no second one to help it, and energies have no zero-point term. A top is a path's highest saddle, and its barrier counts from the lowest minimum found before it, inside the film. A lowest value is among the few bonds that DFT repeated, and a typical one is a mean over about three near the potential's median. Energies over the free gas include the strain of making room in a cell of fixed volume, which a surface would spare, and which can outweigh the bonds' own energies in a dense film or for a large molecule. At a metal, Y usually ends among several cations, of which M is only one and needn't be the nearest, so a film's different bonds can give much the same products. In a silicate X may have no second Si, so that the reaction there cuts no bridge between two Si. These reactions missed our thin check against measurements: the lowest energies of reaction were about 1.1 eV (530%) too low, the measured ones lay between our lowest and typical ones, and one of three orders was wrong. In small molecules all four functionals put such tops about 0.2 eV (15%) under CCSD(T)'s, so their agreement doesn't bound the error. A typical value is also unsure by about 0.2 eV (11 to 27%), from the choice of bonds. In films with a metal, a harder search moved values by up to 0.4 eV (about half their size), and a large molecule's typical ones by far more."], "members": [{"member": "Si–N", "note": "Of the 6 bonds studied, the molecule splits at another bond first at 2. M and X stay bonded.", "r²SCAN+rVV10": 0.63, "r²SCAN": 1.07, "rev-vdW-DF2": 0.68, "PBE0-D3(BJ)": 0.48}, {"member": "Si–O", "note": "M and X stay bonded.", "r²SCAN+rVV10": 0.47, "r²SCAN": 0.91, "rev-vdW-DF2": 0.56, "PBE0-D3(BJ)": 0.36}], "agreement": {"margin": 0.1, "all methods": {"on_each_member's_sign": {"agree": 2, "disagree": 0}, "on_each_pair's_order": {"agree": 1, "disagree": 0}}, "r²SCAN against r²SCAN+rVV10": {"on_each_member's_sign": {"agree": 2, "disagree": 0}, "on_each_pair's_order": {"agree": 1, "disagree": 0}, "mean_difference": 0.44, "mean_absolute_difference_as_percent_of_the_mean_size": 80.0, "mean_absolute_difference_in_changes_between_members_as_percent_of_their_mean_size": 0.0}, "rev-vdW-DF2 against r²SCAN+rVV10": {"on_each_member's_sign": {"agree": 2, "disagree": 0}, "on_each_pair's_order": {"agree": 1, "disagree": 0}, "mean_difference": 0.07, "mean_absolute_difference_as_percent_of_the_mean_size": 12.7, "mean_absolute_difference_in_changes_between_members_as_percent_of_their_mean_size": 25.0}, "PBE0-D3(BJ) against r²SCAN+rVV10": {"on_each_member's_sign": {"agree": 2, "disagree": 0}, "on_each_pair's_order": {"agree": 1, "disagree": 0}, "mean_difference": -0.13, "mean_absolute_difference_as_percent_of_the_mean_size": 23.6, "mean_absolute_difference_in_changes_between_members_as_percent_of_their_mean_size": 25.0}}}, {"quantity": "the barrier at the bond with the lowest top, in eV", "methods_and_checks": ["Plane-wave PAW DFT in VASP 6.6.1, at Γ, in periodic amorphous cells with no surface, which a learned potential quenched or annealed and DFT relaxed. The learned potential PET-MAD searched the bonds, and r²SCAN+rVV10 repeated a few. The other methods are single points at its structures. A molecule H–Y splits across a bond M–X, to give M–Y and X–H. It reacts, with no second one to help it, and energies have no zero-point term. A top is a path's highest saddle, and its barrier counts from the lowest minimum found before it, inside the film. A lowest value is among the few bonds that DFT repeated, and a typical one is a mean over about three near the potential's median. Energies over the free gas include the strain of making room in a cell of fixed volume, which a surface would spare, and which can outweigh the bonds' own energies in a dense film or for a large molecule. At a metal, Y usually ends among several cations, of which M is only one and needn't be the nearest, so a film's different bonds can give much the same products. In a silicate X may have no second Si, so that the reaction there cuts no bridge between two Si. These reactions missed our thin check against measurements: the lowest energies of reaction were about 1.1 eV (530%) too low, the measured ones lay between our lowest and typical ones, and one of three orders was wrong. In small molecules all four functionals put such tops about 0.2 eV (15%) under CCSD(T)'s, so their agreement doesn't bound the error. A typical value is also unsure by about 0.2 eV (11 to 27%), from the choice of bonds. In films with a metal, a harder search moved values by up to 0.4 eV (about half their size), and a large molecule's typical ones by far more."], "members": [{"member": "Si–N", "note": "Of the 6 bonds studied, the molecule splits at another bond first at 2. M and X stay bonded.", "r²SCAN+rVV10": 0.21, "r²SCAN": 0.21, "rev-vdW-DF2": 0.2, "PBE0-D3(BJ)": 0.25}, {"member": "Si–O", "note": "M and X stay bonded.", "r²SCAN+rVV10": 0.23, "r²SCAN": 0.23, "rev-vdW-DF2": 0.26, "PBE0-D3(BJ)": 0.23}], "agreement": {"margin": 0.1, "all methods": {"on_each_member's_sign": {"agree": 2, "disagree": 0}, "on_each_pair's_order": {"agree": 0, "disagree": 0, "too_close_to_tell": 1}}, "r²SCAN against r²SCAN+rVV10": {"on_each_member's_sign": {"agree": 2, "disagree": 0}, "on_each_pair's_order": {"agree": 0, "disagree": 0, "too_close_to_tell": 1}, "mean_difference": 0.0, "mean_absolute_difference_as_percent_of_the_mean_size": 0.0, "mean_absolute_difference_in_changes_between_members_as_percent_of_their_mean_size": null}, "rev-vdW-DF2 against r²SCAN+rVV10": {"on_each_member's_sign": {"agree": 2, "disagree": 0}, "on_each_pair's_order": {"agree": 0, "disagree": 0, "too_close_to_tell": 1}, "mean_difference": 0.01, "mean_absolute_difference_as_percent_of_the_mean_size": 9.1, "mean_absolute_difference_in_changes_between_members_as_percent_of_their_mean_size": null}, "PBE0-D3(BJ) against r²SCAN+rVV10": {"on_each_member's_sign": {"agree": 2, "disagree": 0}, "on_each_pair's_order": {"agree": 0, "disagree": 0, "too_close_to_tell": 1}, "mean_difference": 0.02, "mean_absolute_difference_as_percent_of_the_mean_size": 9.1, "mean_absolute_difference_in_changes_between_members_as_percent_of_their_mean_size": null}}}, {"quantity": "the lowest energy of reaction, in eV", "methods_and_checks": ["Plane-wave PAW DFT in VASP 6.6.1, at Γ, in periodic amorphous cells with no surface, which a learned potential quenched or annealed and DFT relaxed. The learned potential PET-MAD searched the bonds, and r²SCAN+rVV10 repeated a few. The other methods are single points at its structures. A molecule H–Y splits across a bond M–X, to give M–Y and X–H. It reacts, with no second one to help it, and energies have no zero-point term. A top is a path's highest saddle, and its barrier counts from the lowest minimum found before it, inside the film. A lowest value is among the few bonds that DFT repeated, and a typical one is a mean over about three near the potential's median. Energies over the free gas include the strain of making room in a cell of fixed volume, which a surface would spare, and which can outweigh the bonds' own energies in a dense film or for a large molecule. At a metal, Y usually ends among several cations, of which M is only one and needn't be the nearest, so a film's different bonds can give much the same products. In a silicate X may have no second Si, so that the reaction there cuts no bridge between two Si. These reactions missed our thin check against measurements: the lowest energies of reaction were about 1.1 eV (530%) too low, the measured ones lay between our lowest and typical ones, and one of three orders was wrong. In small molecules all four functionals put such tops about 0.2 eV (15%) under CCSD(T)'s, so their agreement doesn't bound the error. A typical value is also unsure by about 0.2 eV (11 to 27%), from the choice of bonds. In films with a metal, a harder search moved values by up to 0.4 eV (about half their size), and a large molecule's typical ones by far more."], "members": [{"member": "Si–N", "r²SCAN+rVV10": -0.94, "r²SCAN": -0.53, "rev-vdW-DF2": -0.69, "PBE0-D3(BJ)": -1.22}, {"member": "Si–O", "note": "M and X stay bonded.", "r²SCAN+rVV10": -0.16, "r²SCAN": 0.27, "rev-vdW-DF2": -0.09, "PBE0-D3(BJ)": -0.35}], "agreement": {"margin": 0.1, "all methods": {"on_each_member's_sign": {"agree": 1, "disagree": 1}, "on_each_pair's_order": {"agree": 1, "disagree": 0}}, "r²SCAN against r²SCAN+rVV10": {"on_each_member's_sign": {"agree": 1, "disagree": 1}, "on_each_pair's_order": {"agree": 1, "disagree": 0}, "mean_difference": 0.42, "mean_absolute_difference_as_percent_of_the_mean_size": 76.4, "mean_absolute_difference_in_changes_between_members_as_percent_of_their_mean_size": 2.6}, "rev-vdW-DF2 against r²SCAN+rVV10": {"on_each_member's_sign": {"agree": 1, "disagree": 0, "too_close_to_tell": 1}, "on_each_pair's_order": {"agree": 1, "disagree": 0}, "mean_difference": 0.16, "mean_absolute_difference_as_percent_of_the_mean_size": 29.1, "mean_absolute_difference_in_changes_between_members_as_percent_of_their_mean_size": 23.1}, "PBE0-D3(BJ) against r²SCAN+rVV10": {"on_each_member's_sign": {"agree": 2, "disagree": 0}, "on_each_pair's_order": {"agree": 1, "disagree": 0}, "mean_difference": -0.235, "mean_absolute_difference_as_percent_of_the_mean_size": 42.7, "mean_absolute_difference_in_changes_between_members_as_percent_of_their_mean_size": 11.5}}}, {"quantity": "a typical energy of reaction, in eV", "methods_and_checks": ["Plane-wave PAW DFT in VASP 6.6.1, at Γ, in periodic amorphous cells with no surface, which a learned potential quenched or annealed and DFT relaxed. The learned potential PET-MAD searched the bonds, and r²SCAN+rVV10 repeated a few. The other methods are single points at its structures. A molecule H–Y splits across a bond M–X, to give M–Y and X–H. It reacts, with no second one to help it, and energies have no zero-point term. A top is a path's highest saddle, and its barrier counts from the lowest minimum found before it, inside the film. A lowest value is among the few bonds that DFT repeated, and a typical one is a mean over about three near the potential's median. Energies over the free gas include the strain of making room in a cell of fixed volume, which a surface would spare, and which can outweigh the bonds' own energies in a dense film or for a large molecule. At a metal, Y usually ends among several cations, of which M is only one and needn't be the nearest, so a film's different bonds can give much the same products. In a silicate X may have no second Si, so that the reaction there cuts no bridge between two Si. These reactions missed our thin check against measurements: the lowest energies of reaction were about 1.1 eV (530%) too low, the measured ones lay between our lowest and typical ones, and one of three orders was wrong. In small molecules all four functionals put such tops about 0.2 eV (15%) under CCSD(T)'s, so their agreement doesn't bound the error. A typical value is also unsure by about 0.2 eV (11 to 27%), from the choice of bonds. In films with a metal, a harder search moved values by up to 0.4 eV (about half their size), and a large molecule's typical ones by far more."], "members": [{"member": "Si–N", "note": "It's over 3 bonds. The potential found a path of this reaction's own at only 5 of 24 random bonds. M and X stay bonded at 1 of them.", "r²SCAN+rVV10": 1.88, "r²SCAN": 2.31, "rev-vdW-DF2": 1.86, "PBE0-D3(BJ)": 1.63}, {"member": "Si–O", "note": "It's over 3 bonds. The potential found a path of this reaction's own at only 9 of 24 random bonds. M and X stay bonded at 1 of them.", "r²SCAN+rVV10": 1.97, "r²SCAN": 2.41, "rev-vdW-DF2": 1.87, "PBE0-D3(BJ)": 1.69}], "agreement": {"margin": 0.1, "all methods": {"on_each_member's_sign": {"agree": 2, "disagree": 0}, "on_each_pair's_order": {"agree": 0, "disagree": 0, "too_close_to_tell": 1}}, "r²SCAN against r²SCAN+rVV10": {"on_each_member's_sign": {"agree": 2, "disagree": 0}, "on_each_pair's_order": {"agree": 0, "disagree": 0, "too_close_to_tell": 1}, "mean_difference": 0.435, "mean_absolute_difference_as_percent_of_the_mean_size": 22.6, "mean_absolute_difference_in_changes_between_members_as_percent_of_their_mean_size": null}, "rev-vdW-DF2 against r²SCAN+rVV10": {"on_each_member's_sign": {"agree": 2, "disagree": 0}, "on_each_pair's_order": {"agree": 0, "disagree": 0, "too_close_to_tell": 1}, "mean_difference": -0.06, "mean_absolute_difference_as_percent_of_the_mean_size": 3.1, "mean_absolute_difference_in_changes_between_members_as_percent_of_their_mean_size": null}, "PBE0-D3(BJ) against r²SCAN+rVV10": {"on_each_member's_sign": {"agree": 2, "disagree": 0}, "on_each_pair's_order": {"agree": 0, "disagree": 0, "too_close_to_tell": 1}, "mean_difference": -0.265, "mean_absolute_difference_as_percent_of_the_mean_size": 13.8, "mean_absolute_difference_in_changes_between_members_as_percent_of_their_mean_size": null}}}]}